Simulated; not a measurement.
{"formula": "Sb2Se3", "space_group": "Pnma", "property": "core-level binding energy in X-ray photoemission", "of": {"line": "Se 3d5/2"}, "method": {"name": "HSE06 without the valence electrons' spin–orbit coupling, with a core electron taken out of one atom in a supercell of 60 atoms, and the valence electrons relaxed (ΔSCF)", "program": "dft", "known_error": "In our tests without moments, this calculation in HSE06 put 15 measured lines of elements past Ti too low by 0.4 to 2.8 eV, so only differences between one element's crystals should be set against measurements."}, "notes": ["The hole leaves the supercell charged. The DFT code adds 0.12 eV for its periodic images, with the electrons' permittivity of 9.8 to 18.0 that it gives in r²SCAN.", "Counted from the valence band's top, an energy tells as much of that top as of the atom's charge, and a spectrum that is counted from the Fermi level would lie higher.", "The sites of Se are numbered as the structure lists them, and a value without a site is the mean over its atoms.", "The energies are the calculation's own, with no measured line to set their scale. In the supercell, the DFT code's search for a lower state of the electrons was off. Satellites, vibrations and surfaces are left out.", "The remaining notes are on the crystal's structure and ground state.", "Without spin–orbit coupling, a narrow gap in r²SCAN+rVV10 of a compound of Sb, Te, Hg or Tl can be too wide as well as too narrow."], "structure": {"cell": {"a": 12.011, "b": 3.989, "c": 11.603}, "sites": [["Sb", "4c", 0.0302, 0.25, 0.1709], ["Sb", "4c", 0.3552, 0.25, 0.9615], ["Se", "4c", 0.0531, 0.25, 0.6287], ["Se", "4c", 0.2104, 0.25, 0.306], ["Se", "4c", 0.3721, 0.25, 0.5542]], "relaxed_in": "r²SCAN+rVV10", "starting_structure": "a measured one from the Crystallography Open Database"}, "values": {"binding_energy_from_the_valence_band_top_eV": 52.54, "binding_energy_from_the_valence_band_top_by_site_eV": {"Se1": 52.52, "Se2": 52.57, "Se3": 52.52}, "counted_from": "the valence band's top"}, "ground_state": {"method": "r²SCAN+rVV10", "program": "dft", "energy_above_hull_meV_per_atom": 0, "magnetic_order": "none"}, "notes_on_the_results": {"notes": ["The same calculation in plain r²SCAN gives a mean of 53.69 eV. Part of that difference is the core's own, and alike in all of the element's crystals.", "The energies include +0.09 eV, by which a finer search of the k-points moves their zero in the ground state's own functional."]}, "run_times": {"this_property": ["HSE06 single point (20 atoms, 12 k-points): 41 s on 16 vCPUs (AMD EPYC).", "r²SCAN DFPT permittivity and Born charges with their ground state (20 atoms, 81 k-points, further k-points of its own for the field's response): 4.5 min on 16 vCPUs (AMD EPYC).", "pydefect, image-charge correction: 2 s on 4 vCPUs (Intel Xeon).", "HSE06 ΔSCF core-level binding energy from a ground state and a spin-polarised core-hole run, 3 runs (60 atoms, 4 k-points): 68 to 75 min each on 32 vCPUs (Intel Xeon), summing to 3.6 h.", "r²SCAN+rVV10 single point (20 atoms, 12 k-points): 19 s on 4 vCPUs (AMD EPYC).", "r²SCAN single point (20 atoms, 12 k-points): 17 s on 4 vCPUs (AMD EPYC).", "r²SCAN ΔSCF core-level binding energy from a ground state and a spin-polarised core-hole run, 3 runs (60 atoms, 4 k-points): 2.0 to 2.5 min each on 16 vCPUs (AMD EPYC), summing to 7.0 min.", "Together these used 119 vCPU-hours."]}}